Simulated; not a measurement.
{"formula": "V2Si4O11", "space_group": "P-1", "property": "band gap", "method": {"name": "HSE06, without phonons or spin–orbit coupling", "program": "dft", "known_error": "In our tests on seven magnetic oxides of Ti or V, HSE06's gap was 0.9 to 2.2 eV wider than the measured one."}, "notes": ["Excitations within a partly filled d shell can absorb light far below this gap.", "Coordinates of k are in the reciprocal axes of the conventional cell.", "The remaining notes are on the crystal's structure and ground state.", "r²SCAN+U can choose the wrong magnetic order, or give one to a crystal that really has none."], "caution": "The crystal's structure or ground state is in some doubt; see the notes after the results.", "structure": {"cell": {"a": 6.898, "b": 7.203, "c": 8.527, "alpha": 100.02, "beta": 102.67, "gamma": 102.69}, "sites": [["V", "2i", 0.136, 0.3758, 0.1141], ["V", "2i", 0.3656, 0.6223, 0.8873], ["Si", "2i", 0.01, 0.2116, 0.7246], ["Si", "2i", 0.2789, 0.6205, 0.4801], ["Si", "2i", 0.2723, 0.9832, 0.1073], ["Si", "2i", 0.4494, 0.2242, 0.7124], ["O", "2i", 0.073, 0.4147, 0.8741], ["O", "2i", 0.1398, 0.7713, 0.4405], ["O", "2i", 0.0883, 0.9652, 0.1978], ["O", "2i", 0.1959, 0.7972, 0.9474], ["O", "2i", 0.1736, 0.4215, 0.3369], ["O", "2i", 0.2071, 0.1626, 0.6811], ["O", "2i", 0.3003, 0.5878, 0.662], ["O", "2i", 0.3222, 0.2017, 0.0734], ["O", "2i", 0.4406, 0.581, 0.1299], ["O", "2i", 0.4999, 0.728, 0.453], ["O", "2i", 0.4732, 0.9565, 0.2311]], "relaxed_in": "r²SCAN+U (U = 1 eV on V)", "starting_structure": "a calculated one from the Alexandria database"}, "values": {"band_gap_eV": 3.32, "gap_type": "direct", "valence_top_at": "zone-boundary point k = (0.5, 0, 0)", "conduction_bottom_at": "zone-boundary point k = (0.5, 0, 0)", "least_direct_gap_eV": 3.32, "sizes_of_the_largest_moments_within_atomic_spheres_μB": {"V": 1.46}}, "ground_state": {"method": "r²SCAN+U", "program": "dft", "energy_above_hull_meV_per_atom": 89, "band_gap_eV": 1.72, "magnetic_order": "antiferromagnetic", "kind_of_order_is_decided_in_this_method": false}, "notes_on_the_results": {"notes": ["The conduction bands are as low at a point near k = (0.47, 0.05, −0.23), to within 0.01 eV.", "The remaining notes are on the crystal's structure and ground state.", "The magnetic order is undecided, since the lowest states are too close to rank with confidence.", "The gap depends on the order: in r²SCAN+U and on the same k-points, another state, with a net moment of 4.0 μB per formula unit, has a gap that is 0.16 eV narrower."]}, "run_times": {"this_property": ["HSE06 single point with band energies (34 atoms, 18 k-points, bands at 7 k-points, spin-polarised): 2.7 min on 16 vCPUs (AMD EPYC)."]}}